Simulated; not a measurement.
{"formula": "CdP4O11", "space_group": "P-1", "property": "relaxed structure and formation energy", "method": {"name": "r²SCAN", "program": "dft", "known_error": "On oxides and halides in our tests, it missed measured formation enthalpies by 0.07 eV per atom and volumes by 1% on average. Its competing phases and elements may have used any of our builds. Put on one zero, their energies agreed within 0.13 meV per atom in nine of ten, but about one magnetic run in fifty ended in another state."}, "notes": ["A learned potential took the relaxation's first steps, and DFT finished it. No distortion of lower symmetry was looked for, except any that an order of spins or orbitals brings, so the crystal may be unstable against one.", "The hull is built from a list of measured and predicted phases of these elements, in the same method. Most of those were relaxed by a learned potential and then loosely by DFT, which in a few left the potential's cell as it was.", "A label such as Cd1 counts that element's sites, in the structure's order.", "The formation energy is relative to hcp Cd, black P (measured enthalpies usually start from red P or else from white P, which lies higher) and O₂ molecules.", "Our list of phases has no other structure of this formula, so none was compared.", "The gap in r²SCAN is typically 20 to 30% too narrow, by our tests."], "structure": {"cell": {"a": 9.431, "b": 9.468, "c": 10.926, "alpha": 108.8, "beta": 108.9, "gamma": 90.18}, "sites": [["Cd", "2i", 0.226, 0.2631, 0.4866], ["Cd", "2i", 0.2603, 0.7583, 0.0207], ["P", "2i", 0.085, 0.4373, 0.7466], ["P", "2i", 0.1039, 0.2334, 0.9107], ["P", "2i", 0.1086, 0.9141, 0.7717], ["P", "2i", 0.231, 0.5844, 0.3935], ["P", "2i", 0.2548, 0.9139, 0.5624], ["P", "2i", 0.421, 0.0905, 0.277], ["P", "2i", 0.4278, 0.2434, 0.0793], ["P", "2i", 0.4412, 0.566, 0.2378], ["O", "2i", 0.027, 0.7558, 0.0454], ["O", "2i", 0.0436, 0.1686, 0.2813], ["O", "2i", 0.0741, 0.3255, 0.6123], ["O", "2i", 0.0894, 0.5452, 0.2579], ["O", "2i", 0.0995, 0.0909, 0.7861], ["O", "2i", 0.1432, 0.3644, 0.8667], ["O", "2i", 0.1729, 0.5869, 0.8047], ["O", "2i", 0.1788, 0.8609, 0.6494], ["O", "2i", 0.1846, 0.0249, 0.5032], ["O", "2i", 0.222, 0.5162, 0.4937], ["O", "2i", 0.2238, 0.9156, 0.9017], ["O", "2i", 0.25, 0.2413, 0.0378], ["O", "2i", 0.2591, 0.7625, 0.448], ["O", "2i", 0.3057, 0.9585, 0.2108], ["O", "2i", 0.3211, 0.585, 0.1197], ["O", "2i", 0.3648, 0.5376, 0.3426], ["O", "2i", 0.4, 0.23, 0.3775], ["O", "2i", 0.4221, 0.3252, 0.6834], ["O", "2i", 0.4232, 0.9698, 0.6542], ["O", "2i", 0.4673, 0.132, 0.1601], ["O", "2i", 0.4836, 0.2095, 0.964], ["O", "2i", 0.4944, 0.4009, 0.1916]], "relaxed_in": "r²SCAN", "before_relaxation": {"source": "a calculated one from the Materials Project", "space_group": "P-1", "cell": {"a": 9.417, "b": 9.446, "c": 10.894, "alpha": 108.82, "beta": 108.83, "gamma": 90.25}, "sites": [["Cd", "2i", 0.226, 0.2639, 0.4873], ["Cd", "2i", 0.2609, 0.7587, 0.0209], ["P", "2i", 0.084, 0.4366, 0.747], ["P", "2i", 0.1028, 0.2326, 0.9117], ["P", "2i", 0.1088, 0.9137, 0.7714], ["P", "2i", 0.2318, 0.5839, 0.3937], ["P", "2i", 0.2551, 0.9139, 0.5615], ["P", "2i", 0.421, 0.0913, 0.2779], ["P", "2i", 0.4275, 0.2425, 0.0788], ["P", "2i", 0.4409, 0.5653, 0.237], ["O", "2i", 0.0264, 0.7581, 0.0423], ["O", "2i", 0.0424, 0.1705, 0.2807], ["O", "2i", 0.0727, 0.3234, 0.6131], ["O", "2i", 0.0901, 0.5433, 0.2584], ["O", "2i", 0.0976, 0.0905, 0.7866], ["O", "2i", 0.1386, 0.3642, 0.8672], ["O", "2i", 0.1737, 0.5852, 0.8044], ["O", "2i", 0.1777, 0.8628, 0.6483], ["O", "2i", 0.1865, 0.0248, 0.5018], ["O", "2i", 0.2235, 0.5167, 0.4948], ["O", "2i", 0.2255, 0.9159, 0.9007], ["O", "2i", 0.2502, 0.2408, 0.0369], ["O", "2i", 0.2586, 0.7618, 0.4477], ["O", "2i", 0.3055, 0.9596, 0.2129], ["O", "2i", 0.3202, 0.5837, 0.1191], ["O", "2i", 0.3653, 0.5381, 0.3426], ["O", "2i", 0.4009, 0.2316, 0.3781], ["O", "2i", 0.4227, 0.3254, 0.6854], ["O", "2i", 0.4233, 0.9683, 0.6536], ["O", "2i", 0.4661, 0.1318, 0.1601], ["O", "2i", 0.4836, 0.2081, 0.9635], ["O", "2i", 0.4936, 0.4003, 0.1906]]}}, "values": {"formation_energy_eV_per_atom": -2.159, "energy_above_hull_meV_per_atom": 0, "cohesive_energy_eV_per_atom": 5.03, "band_gap_eV": 5.26, "gap_is_direct": true, "least_direct_gap_eV": 5.26, "density_g_per_cm3": 3.16, "volume_Å3_per_atom": 13.55, "magnetic_order": "none", "dimensions_of_bonding": 3, "is_polar": false, "nearest_neighbours_Å": {"P–O": 1.45, "Cd–O": 2.22}, "neighbours": {"Cd1 and Cd2": "6 O at 2.22 to 2.38 Å [CdO₆ octahedron, angles 80 to 103°]", "P1, P2, P3, P4, P5, P6, P7 and P8": "4 O at 1.45 to 1.64 Å", "O1, O2, O3, O7, O9, O10, O11, O14, O15, O17, O18 and O21": "1 P at 1.45 to 1.48 Å and 1 Cd at 2.22 to 2.38 Å (P–O–Cd 126 to 169°)", "O4, O5, O6, O8, O12, O13, O16, O19, O20 and O22": "2 P at 1.55 to 1.64 Å (125 to 147° apart)"}, "lowest_mixture_of_other_formulas": [{"formula": "Cd2P6O17", "space_group": "P2_1/c", "share_of_atoms": 0.781, "formation_energy_eV_per_atom": -2.164, "structure_is_from": "the Materials Project"}, {"formula": "P2O5", "space_group": "Pnma", "share_of_atoms": 0.219, "formation_energy_eV_per_atom": -2.118, "structure_is_from": "the Materials Project"}], "energy_above_that_mixture_meV_per_atom": -6}, "notes_on_the_results": {"notes": ["Through its 6 O, each Cd shares corners with 6 P. Through its 4 O, each P shares corners with 1 to 2 Cd and 2 to 3 P (P–O–P 125 to 147°).", "The relaxed crystal is itself among the listed phases, one from the Materials Project, and the Materials Project or the COD lists a sample in its space group.", "No moments survive from a start with parallel spins.", "The band gap is direct, at Γ."]}, "run_times": {"relaxation_and_ground_state": ["The learned potential PET-MAD, first guess at the structure, which DFT may not use (64 atoms): 20 s on 4 vCPUs (Intel Xeon).", "r²SCAN single point, 2 runs (64 atoms): 28 s (18 k-points, spin-polarised) and 32 s (48 k-points) on 16 vCPUs (AMD EPYC).", "r²SCAN relaxation (64 atoms, 18 k-points, 8 steps): 45 s on 16 vCPUs (AMD EPYC).", "r²SCAN single point with band energies, 2 runs (64 atoms, 18 k-points): 22 s (bands at 17 k-points) and 55 s (bands at 82 k-points) on 16 vCPUs (AMD EPYC).", "Together these used 50 vCPU-minutes."]}}